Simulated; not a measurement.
{"formula": "La6C2N", "space_group": "C2/m", "property": "relaxed structure and formation energy", "method": {"name": "r²SCAN+rVV10", "program": "dft", "known_error": "On layered crystals in our tests, it missed measured formation enthalpies by 0.08 eV per atom and volumes by 1.9% on average. Its competing phases and elements may have used one too. Put on one zero, their energies agreed within 0.13 meV per atom in nine of ten, but about one magnetic run in fifty ended in another state."}, "notes": ["A learned potential took the relaxation's first steps, and DFT finished it. No distortion of lower symmetry was looked for, except any that an order of spins or orbitals brings, so the crystal may be unstable against one.", "The hull is built from a list of measured and predicted phases of these elements, in the same method. Most of those were relaxed by a learned potential and then loosely by DFT, which in a few left the potential's cell as it was.", "The states at the Fermi level are averaged over about 0.1 eV.", "A label such as La1 counts that element's sites, in the structure's order.", "The formation energy is relative to double hcp La, graphite and N₂ molecules.", "Our list of phases has no other structure of this formula, so none was compared."], "caution": "Some of these results are doubtful; see the notes after them.", "structure": {"cell": {"a": 18.293, "b": 3.713, "c": 7.639, "beta": 110.73}, "sites": [["La", "4i", 0.1463, 0, 0.0858], ["La", "4i", 0.183, 0, 0.5809], ["La", "4i", 0.4856, 0, 0.7586], ["C", "4i", 0.336, 0, 0.6672], ["N", "2a", 0, 0, 0]], "relaxed_in": "r²SCAN+rVV10", "before_relaxation": {"source": "a calculated one from the Alexandria database", "space_group": "C2/m", "cell": {"a": 17.464, "b": 3.716, "c": 8.104, "beta": 110.34}, "sites": [["La", "4i", 0.1547, 0, 0.1025], ["La", "4i", 0.1754, 0, 0.5607], ["La", "4i", 0.4922, 0, 0.7777], ["C", "4i", 0.3352, 0, 0.6692], ["N", "2a", 0, 0, 0]]}}, "values": {"formation_energy_eV_per_atom": -0.504, "energy_above_hull_meV_per_atom": 3, "cohesive_energy_eV_per_atom": 5.57, "band_gap_eV": 0.0, "states_at_fermi_level_per_eV_per_atom": 0.68, "unenhanced_sommerfeld_coefficient_mJ_per_K2_per_mol_of_atoms": 1.6, "density_g_per_cm3": 5.96, "volume_Å3_per_atom": 26.96, "magnetic_order": "ferromagnetic", "kind_of_order_is_decided_in_this_method": false, "net_moment_μB_per_formula_unit": 0.71, "dimensions_of_bonding": 2, "is_polar": false, "nearest_neighbours_Å": {"La–N": 2.52, "La–C": 2.57}, "neighbours": {"La1": "1 N at 2.52 Å, 2 C at 2.58 Å and 9 La at 3.57 to 3.75 Å", "La2": "3 C (2 at 2.59 and 1 at 2.64 Å) and 9 La at 3.60 to 3.75 Å", "La3": "2 N at 2.56 Å, 1 C at 2.57 Å and 9 La at 3.54 to 3.75 Å", "C": "6 La at 2.57 to 2.64 Å [CLa₆ octahedron]", "N": "6 La (2 at 2.52 and 4 at 2.56 Å) [NLa₆ octahedron]"}, "lowest_mixture_of_other_formulas": [{"formula": "La2C", "space_group": "R-3m", "share_of_atoms": 0.667, "formation_energy_eV_per_atom": -0.22, "structure_is_by_analogy": true}, {"formula": "La4N3", "space_group": "R-3m", "share_of_atoms": 0.259, "formation_energy_eV_per_atom": -1.388, "structure_is_from": "OQMD"}, {"formula": "La", "share_of_atoms": 0.074}], "energy_above_that_mixture_meV_per_atom": 3}, "notes_on_the_results": {"notes": ["Through its 2 C and 1 N, La1 shares edges with 3 La, and corners with 9 La (La–N/C–La 91 to 180°). Through its 3 C, La2 shares edges with 3 La, and corners with 9 La (La–C–La 92 to 179°). Through its 1 C and 2 N, La3 shares edges with 3 La, and corners with 9 La (La–N/C–La 91 to 180°).", "The strongest bonds, judged by their lengths, form layers, and the shortest contact between those is La–La at 4.14 Å.", "The magnetic order is undecided, since a rougher run with opposed spins, which are slight within the atomic spheres, ended near or below parallel spins and wasn't followed up. DFT often gives a metal weak moments that the real one lacks, so this one's may not be real."]}, "run_times": {"relaxation_and_ground_state": ["The learned potential PET-MAD, first guess at the structure, which DFT may not use (9 atoms): 16 s on 4 vCPUs (Intel Xeon).", "r²SCAN+rVV10 single point, 2 runs (9 atoms): 23 s (150 k-points, light settings) and 28 s (36 k-points, spin-polarised) on 4 vCPUs (AMD EPYC).", "r²SCAN+rVV10 single point, 11 runs: from 13 s (9 atoms, 405 k-points) to 62 s (18 atoms, 80 k-points, spin-polarised, light settings) on 16 vCPUs (AMD EPYC), summing to 6.0 min.", "r²SCAN+rVV10 relaxation, 5 runs (9 atoms): from 16 s (160 k-points, 6 steps) to 59 s (160 k-points, spin-polarised, 8 steps) on 16 vCPUs (AMD EPYC), summing to 3.0 min.", "r²SCAN+rVV10 single point with band energies (9 atoms, 405 k-points, bands at 254 k-points, spin-polarised): 57 s on 16 vCPUs (AMD EPYC).", "Together these used 2.7 vCPU-hours."]}}